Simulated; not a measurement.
{"formula": "SrScNpO6", "space_group": "P-31c", "property": "electric field gradients and quadrupole couplings", "method": {"name": "r²SCAN", "program": "dft", "known_error": "In our tests on 74 crystals, 83 quadrupole couplings of various elements lay typically 10% from the measured ones, and within 25% four times in five, though small ones can be far off."}, "notes": ["The gradients are for atoms at rest. Vzz is the tensor's principal value of largest size. A coupling is the size of eQVzz/h, for the isotope's tabulated quadrupole moment Q (Stone, IAEA, INDC(NDS)-0833, 2021). The gradients are calculated with harder PAW data than usual, which can change the gradients at elements other than Np by about a tenth.", "Spin–orbit coupling is left out, which can move the gradients at and beside Np. In our tests it moved some heavy elements' by next to nothing, and Bi's in Bi₂Se₃ by over half.", "The remaining notes are on the crystal's structure and ground state.", "Where empty 5f levels set the gap, that in r²SCAN can be far narrower than a hybrid functional's, and we haven't tested it against measurement.", "With spin–orbit coupling a gap in r²SCAN is usually too narrow, so it needn't be nearer the real one than the gap without."], "structure": {"cell": {"a": 5.551, "c": 10.326}, "sites": [["Sr", "2b", 0, 0, 0], ["Sc", "2c", "1/3", "2/3", 0.25], ["Np", "2d", "2/3", "1/3", 0.25], ["O", "12i", 0.0127, 0.3777, 0.6458]], "relaxed_in": "r²SCAN", "starting_structure": "a calculated one from the Alexandria database"}, "values": {"sites": {"Sr": {"Vzz_1e21_V_per_m2": -0.72, "asymmetry": 0.0, "isotope": "87Sr", "quadrupole_coupling_size_MHz": 5.32, "highest_NQR_line_MHz": 0.887}, "Sc": {"Vzz_1e21_V_per_m2": 1.96, "asymmetry": 0.0, "isotope": "45Sc", "quadrupole_coupling_size_MHz": 10.4, "highest_NQR_line_MHz": 2.23}, "Np": {"Vzz_1e21_V_per_m2": 28.0, "asymmetry": 0.0, "Vzz_axis": "along c"}, "O": {"Vzz_1e21_V_per_m2": 2.88, "asymmetry": 0.12, "isotope": "17O", "quadrupole_coupling_size_MHz": 1.78, "highest_NQR_line_MHz": 0.533}}}, "ground_state": {"method": "r²SCAN", "program": "dft", "energy_above_hull_meV_per_atom": 73, "magnetic_order": "none"}, "run_times": {"this_property": ["r²SCAN single point with electric field gradients (18 atoms, 196 k-points, 800 eV cutoff): 57 s on 4 vCPUs (Intel Xeon)."]}}